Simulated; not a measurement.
{"material": "amorphous Al₀.₇Ti₀.₃O₁N₀.₄₃ on GaN", "family": "amorphous insulators on GaN and silicon carbide", "design": {"channel": "GaN", "host": "Al", "guest": "Ti", "share": 0.3, "nitrogen": 0.3}, "what": "one cell of amorphous Al₀.₇Ti₀.₃O₁N₀.₄₃", "formula": "Al35Ti15N21O51", "method": "Quenched from the melt with the learned potential PET-MAD, which also gave the vibrations, and relaxed with its cell in r²SCAN (our DFT code). The gap with vibrations is from one snapshot, so its difference from the gap at rest is noisy. A gap is at Γ. It passes over one filled level for every 20 anions, and up to as many empty ones that are spread over fewer than ten atoms. The optical permittivity is from r²SCAN in VASP.", "check_against_measurements": {"summary": "Barriers for holes were compared with 18 photoemission values from three groups, mostly of simple oxides on GaN. A change of insulator within one group's values was 0.63 eV off, against 1.03 eV for predicting no change, but among the metal oxides alone it was hardly better than predicting no change. Barriers for electrons failed the same check (1.6 eV off, no better than no change), and oxynitrides, the interface's own dipole and the other properties are unchecked.", "properties": {"barrier for holes": {"bar": "missed, with an error in a change of 0.63 eV, where 0.5 was allowed and predicting no change gives 1.03", "least_change_taken_as_resolved": "0.65 eV"}}, "failed": {"barrier for electrons": "an error in a change of 1.63 eV, against a bar of 0.50 and 1.60 for predicting no change"}}, "known_limit": "Against 12 measured cases on GaN and SiC, ten of this method's conduction edges were within about 0.8 eV, as often high as low. MgO's was about 3 eV too low, and that of an oxide of Al and Ti 1.5 eV too high. So a change in the barrier for electrons between insulators was no better than predicting none.", "caveats": ["By our own rule, a cell is partly crystallised if its cations' strongest Bragg peak is over half a perfect crystal's. Glassy ones have 0.15 to 0.4 of it, and some lie between.", "The hybrid's gaps of these glasses can miss those of real films by about 2 eV either way. Silica's is 9.9 eV against a measured 8.9 (Afanas'ev and Stesmans, 2000), and MgO's barriers on GaN are 2.3 eV for holes and 0.1 for electrons, against a measured 1.2 and 2.8 (Supardan and colleagues, 2019)."], "quench_ps": 14.1, "partly_crystallised": false, "density_g_cm3": 3.049, "optical_permittivity_zz": 3.924, "gap_ev": {"r2scan": 3.043, "hse06": 4.138, "dielectric_dependent_pbe0": 4.945, "dielectric_dependent_pbe0_with_vibrations": 4.792}, "cations": {"Al": {"anions_around": 4.171, "median_bond_angstrom": 1.825}, "Ti": {"anions_around": 5.133, "median_bond_angstrom": 1.944}}, "largest_force_left_ev_angstrom": 0.018, "structure_from_learned_potential": {"lattice_angstrom": [[11.488, 0.0, 0.0], [0.0, 11.488, 0.0], [0.0, 0.0, 11.488]], "sites_fractional": [["Ti", 0.3774, 0.0793, 0.93], ["O", 0.4712, 0.676, 0.1744], ["N", 0.4348, 0.4289, 0.045], ["O", 0.6288, 0.84, 0.8295], ["Al", 0.9596, 0.3386, 0.8784], ["O", 0.2616, 0.0573, 0.5436], ["O", 0.6063, 0.2959, 0.9275], ["Al", 0.2817, 0.5204, 0.5944], ["Al", 0.7937, 0.826, 0.1619], ["Ti", 0.0023, 0.9636, 0.0654], ["O", 0.3942, 0.4701, 0.5021], ["O", 0.184, 0.8417, 0.6455], ["O", 0.113, 0.4453, 0.3728], ["Al", 0.7106, 0.3382, 0.2732], ["O", 0.3925, 0.9282, 0.686], ["Al", 0.5461, 0.4582, 0.457], ["N", 0.6345, 0.8415, 0.0822], ["Ti", 0.5816, 0.3781, 0.069], ["N", 0.0396, 0.2639, 0.2695], ["Al", 0.0181, 0.1097, 0.2611], ["O", 0.7443, 0.0545, 0.9806], ["N", 0.7307, 0.1355, 0.5627], ["O", 0.1945, 0.6247, 0.5121], ["Al", 0.8025, 0.5543, 0.9915], ["O", 0.3674, 0.8421, 0.46], ["N", 0.6724, 0.3467, 0.7034], ["Al", 0.7068, 0.7125, 0.7981], ["O", 0.8713, 0.8608, 0.0303], ["O", 0.3693, 0.0908, 0.2394], ["N", 0.4489, 0.2021, 0.6543], ["Al", 0.2374, 0.9119, 0.5143], ["Al", 0.5345, 0.9295, 0.7433], ["O", 0.5955, 0.5486, 0.5618], ["O", 0.5945, 0.9336, 0.5966], ["Al", 0.8599, 0.9328, 0.3659], ["Al", 0.8031, 0.2685, 0.6389], ["O", 0.6058, 0.5989, 0.8073], ["N", 0.6413, 0.5379, 0.0351], ["Al", 0.2614, 0.8998, 0.7676], ["O", 0.5356, 0.3026, 0.4602], ["Ti", 0.7441, 0.1226, 0.147], ["Ti", 0.1606, 0.4061, 0.7618], ["N", 0.3149, 0.2708, 0.374], ["O", 0.99, 0.6816, 0.6534], ["Al", 0.4996, 0.2852, 0.7947], ["N", 0.8933, 0.3051, 0.5079], ["Ti", 0.0991, 0.844, 0.2705], ["O", 0.2206, 0.1825, 0.0144], ["Al", 0.9496, 0.7381, 0.9718], ["O", 0.7468, 0.9495, 0.2576], ["Al", 0.6277, 0.9421, 0.9549], ["Al", 0.2765, 0.9914, 0.1709], ["O", 0.8239, 0.4233, 0.9165], ["O", 0.2658, 0.7936, 0.8701], ["O", 0.3921, 0.6237, 0.9575], ["N", 0.7492, 0.6797, 0.2089], ["Al", 0.1743, 0.5849, 0.3661], ["Al", 0.748, 0.9795, 0.603], ["O", 0.5938, 0.076, 0.1588], ["O", 0.2776, 0.843, 0.2329], ["O", 0.864, 0.6263, 0.4373], ["N", 0.0139, 0.0366, 0.9234], ["O", 0.7476, 0.1937, 0.3137], ["O", 0.747, 0.7083, 0.6531], ["Al", 0.7335, 0.322, 0.848], ["Ti", 0.3866, 0.7512, 0.3021], ["O", 0.0874, 0.6702, 0.2732], ["N", 0.8365, 0.6667, 0.8767], ["O", 0.0946, 0.2653, 0.8184], ["Ti", 0.3535, 0.3061, 0.5292], ["Ti", 0.4505, 0.1962, 0.3146], ["O", 0.0649, 0.6786, 0.8816], ["Al", 0.9613, 0.609, 0.7887], ["Al", 0.0745, 0.6476, 0.1235], ["Al", 0.5745, 0.1792, 0.5477], ["N", 0.8566, 0.2265, 0.8011], ["O", 0.5583, 0.304, 0.2189], ["O", 0.9347, 0.8508, 0.2591], ["N", 0.2548, 0.0556, 0.8082], ["Ti", 0.241, 0.6449, 0.8915], ["O", 0.7668, 0.2823, 0.1183], ["O", 0.5311, 0.8625, 0.3272], ["Al", 0.1881, 0.3313, 0.2882], ["Al", 0.6149, 0.6815, 0.118], ["O", 0.9388, 0.6053, 0.0673], ["Al", 0.138, 0.1349, 0.8893], ["Ti", 0.3484, 0.5576, 0.1309], ["O", 0.4719, 0.4386, 0.7839], ["N", 0.1171, 0.0012, 0.195], ["O", 0.0689, 0.7988, 0.0776], ["Ti", 0.2884, 0.3296, 0.0098], ["O", 0.8076, 0.9801, 0.7457], ["N", 0.3159, 0.6053, 0.2963], ["N", 0.8289, 0.8822, 0.5074], ["O", 0.0002, 0.3317, 0.0239], ["N", 0.5186, 0.0291, 0.8687], ["O", 0.3454, 0.9742, 0.04], ["O", 0.2325, 0.4323, 0.9053], ["N", 0.2316, 0.3669, 0.6214], ["Al", 0.5056, 0.5335, 0.9108], ["Al", 0.4985, 0.9299, 0.4656], ["Al", 0.1426, 0.6948, 0.6408], ["Al", 0.5976, 0.9313, 0.2097], ["N", 0.8623, 0.4249, 0.2679], ["O", 0.5082, 0.0838, 0.4353], ["O", 0.9091, 0.0819, 0.1474], ["O", 0.648, 0.4719, 0.3407], ["N", 0.2248, 0.587, 0.7313], ["O", 0.2067, 0.6041, 0.065], ["O", 0.1243, 0.8724, 0.4178], ["Al", 0.3385, 0.0848, 0.6703], ["Al", 0.932, 0.327, 0.1547], ["O", 0.2531, 0.3938, 0.1618], ["O", 0.394, 0.2449, 0.9042], ["Al", 0.8321, 0.1744, 0.4411], ["Ti", 0.8588, 0.7315, 0.5552], ["Al", 0.5978, 0.4892, 0.6971], ["Al", 0.9714, 0.369, 0.3852], ["Ti", 0.7844, 0.5666, 0.3159], ["Ti", 0.8582, 0.0713, 0.8598], ["O", 0.0026, 0.4606, 0.7785], ["O", 0.932, 0.0674, 0.3838]]}, "structure_after_r2scan": {"lattice_angstrom": [[11.437, -0.043, -0.027], [-0.043, 11.483, -0.104], [-0.027, -0.104, 11.499]], "sites_fractional": [["Ti", 0.3794, 0.0802, 0.931], ["O", 0.4686, 0.6766, 0.1749], ["N", 0.4319, 0.4271, 0.0474], ["O", 0.6283, 0.8414, 0.8296], ["Al", 0.9611, 0.3382, 0.8792], ["O", 0.2601, 0.0564, 0.5458], ["O", 0.6048, 0.2926, 0.9295], ["Al", 0.2815, 0.5206, 0.5926], ["Al", 0.793, 0.826, 0.1614], ["Ti", 0.0024, 0.9629, 0.065], ["O", 0.3985, 0.4697, 0.5077], ["O", 0.184, 0.8405, 0.6462], ["O", 0.1138, 0.4473, 0.3748], ["Al", 0.7125, 0.3391, 0.2723], ["O", 0.3932, 0.9272, 0.6866], ["Al", 0.5491, 0.4561, 0.4586], ["N", 0.634, 0.8404, 0.0816], ["Ti", 0.5775, 0.3782, 0.069], ["N", 0.0385, 0.2667, 0.2684], ["Al", 0.018, 0.1119, 0.2607], ["O", 0.7456, 0.0536, 0.9796], ["N", 0.7321, 0.1355, 0.5619], ["O", 0.1963, 0.6259, 0.5129], ["Al", 0.8001, 0.5543, 0.9879], ["O", 0.3657, 0.8436, 0.4582], ["N", 0.6698, 0.3397, 0.7075], ["Al", 0.7064, 0.7143, 0.7961], ["O", 0.871, 0.8595, 0.0301], ["O", 0.3717, 0.0891, 0.2389], ["N", 0.4484, 0.2018, 0.6543], ["Al", 0.2353, 0.9107, 0.5155], ["Al", 0.5357, 0.9299, 0.7427], ["O", 0.6099, 0.5387, 0.565], ["O", 0.5945, 0.935, 0.5957], ["Al", 0.8613, 0.9348, 0.3646], ["Al", 0.8035, 0.2687, 0.6396], ["O", 0.6058, 0.6001, 0.806], ["N", 0.639, 0.5386, 0.0331], ["Al", 0.2632, 0.8976, 0.7691], ["O", 0.5362, 0.3006, 0.46], ["Ti", 0.7453, 0.1217, 0.1477], ["Ti", 0.1613, 0.4053, 0.7607], ["N", 0.3162, 0.2724, 0.3725], ["O", 0.9898, 0.6802, 0.6543], ["Al", 0.4998, 0.2843, 0.795], ["N", 0.8914, 0.3092, 0.5083], ["Ti", 0.0988, 0.8442, 0.2695], ["O", 0.2197, 0.1826, 0.017], ["Al", 0.9496, 0.7371, 0.9708], ["O", 0.7467, 0.9522, 0.2574], ["Al", 0.627, 0.9423, 0.9566], ["Al", 0.2769, 0.99, 0.1693], ["O", 0.8237, 0.4204, 0.9178], ["O", 0.2695, 0.791, 0.869], ["O", 0.3923, 0.6219, 0.9592], ["N", 0.7453, 0.6816, 0.2122], ["Al", 0.1721, 0.5881, 0.3664], ["Al", 0.7489, 0.9802, 0.6017], ["O", 0.5944, 0.0737, 0.1542], ["O", 0.2757, 0.8438, 0.231], ["O", 0.8644, 0.6286, 0.4377], ["N", 0.0146, 0.0348, 0.9232], ["O", 0.747, 0.1953, 0.3137], ["O", 0.7447, 0.7178, 0.6511], ["Al", 0.7331, 0.3163, 0.8509], ["Ti", 0.385, 0.7528, 0.3014], ["O", 0.0845, 0.6702, 0.2728], ["N", 0.836, 0.6651, 0.8734], ["O", 0.0975, 0.2643, 0.819], ["Ti", 0.3547, 0.3041, 0.5304], ["Ti", 0.4526, 0.1965, 0.3155], ["O", 0.0653, 0.6763, 0.8821], ["Al", 0.9618, 0.6069, 0.7874], ["Al", 0.0717, 0.647, 0.1231], ["Al", 0.5754, 0.1793, 0.5491], ["N", 0.8583, 0.2244, 0.8013], ["O", 0.5598, 0.3025, 0.2168], ["O", 0.9337, 0.8519, 0.2568], ["N", 0.256, 0.0543, 0.8095], ["Ti", 0.2417, 0.6427, 0.8925], ["O", 0.7705, 0.2811, 0.1192], ["O", 0.5309, 0.8641, 0.3265], ["Al", 0.1884, 0.3339, 0.2881], ["Al", 0.612, 0.6818, 0.1181], ["O", 0.9348, 0.6064, 0.066], ["Al", 0.1389, 0.1343, 0.8898], ["Ti", 0.3444, 0.5576, 0.1325], ["O", 0.473, 0.4374, 0.7864], ["N", 0.1171, 0.0021, 0.195], ["O", 0.0688, 0.7978, 0.0783], ["Ti", 0.2849, 0.3303, 0.0084], ["O", 0.8083, 0.9794, 0.7442], ["N", 0.3144, 0.6065, 0.2968], ["N", 0.8322, 0.8841, 0.5058], ["O", 0.0035, 0.3326, 0.0242], ["N", 0.5198, 0.031, 0.8691], ["O", 0.3448, 0.9743, 0.0378], ["O", 0.2326, 0.4359, 0.9047], ["N", 0.2331, 0.3665, 0.6196], ["Al", 0.5079, 0.5353, 0.9108], ["Al", 0.4978, 0.9311, 0.4648], ["Al", 0.1428, 0.6935, 0.6425], ["Al", 0.5969, 0.9316, 0.2095], ["N", 0.8626, 0.428, 0.268], ["O", 0.5074, 0.084, 0.4355], ["O", 0.9099, 0.0816, 0.1465], ["O", 0.6458, 0.4721, 0.3385], ["N", 0.2243, 0.5846, 0.7306], ["O", 0.2051, 0.6058, 0.0653], ["O", 0.1218, 0.8713, 0.4181], ["Al", 0.3389, 0.0834, 0.6715], ["Al", 0.9325, 0.3289, 0.1537], ["O", 0.2505, 0.398, 0.1618], ["O", 0.3899, 0.2458, 0.9012], ["Al", 0.832, 0.1763, 0.4407], ["Ti", 0.8596, 0.7351, 0.5563], ["Al", 0.5998, 0.4841, 0.7002], ["Al", 0.9705, 0.3722, 0.3862], ["Ti", 0.7826, 0.5692, 0.3162], ["Ti", 0.8588, 0.0705, 0.8597], ["O", 0.0022, 0.4581, 0.7785], ["O", 0.9327, 0.0704, 0.383]]}, "run_times": ["r²SCAN and HSE06 on the channel's crystal in our DFT code (4 atoms): 11 s on 16 vCPUs (Intel Xeon).", "melt, quench and vibrations of the glass with PET-MAD, 6 runs (122 atoms): 1,726 to 3,180 s each on 4 vCPUs (AMD EPYC).", "r²SCAN relaxation of the glass in our DFT code, 6 runs (122 atoms): 132 to 579 s each on 16 vCPUs (AMD EPYC, Intel Xeon).", "levels of the glass in our DFT code, once with HSE06 and twice with dielectric-dependent PBE0, 6 runs (122 atoms): 209 to 655 s each on 16 vCPUs (AMD EPYC, Intel Xeon).", "melt and quench of the insulator on the channel with PET-MAD, 10 runs (305 atoms): 1,195 to 13,867 s each on 16 vCPUs (AMD EPYC, Intel Xeon).", "r²SCAN relaxation of the stack in our DFT code, 10 runs (395 atoms): 395 to 746 s each on 16 vCPUs (AMD EPYC, Intel Xeon)."]}